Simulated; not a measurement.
{"formula": "ScRhAu2", "space_group": "I-4m2", "property": "Mössbauer parameters", "of": {"nucleus": "197Au"}, "method": {"name": "r²SCAN", "program": "dft", "known_error": "Those of linear gold(I) were 11 to 38% too small, and those of square-planar gold(III) up to 1.9 mm/s off, most of all where the measured one is near zero."}, "notes": ["Spin–orbit coupling is left out, which can move the gradients at and beside Au. In our tests it moved some heavy elements' by next to nothing, and Bi's in Bi₂Se₃ by over half.", "The line was fitted to shifts from −1.47 to +2.45 mm/s, so one outside that range may be further off."], "values": {"sites": {"Au1": {"isomer_shift_mm_per_s": null, "quadrupole_splitting_mm_per_s": -2.56, "Vzz_1e21_V_per_m2": -24.2, "asymmetry": 0, "Vzz_axis": "along c"}, "Au2": {"isomer_shift_mm_per_s": null, "quadrupole_splitting_mm_per_s": 2.06, "Vzz_1e21_V_per_m2": 19.4, "asymmetry": 0, "Vzz_axis": "along c"}}}, "structure": {"cell": {"a": 4.076, "c": 8.055}, "sites": [["Sc", "2a", 0, 0, 0], ["Rh", "2c", 0, 0.5, 0.25], ["Au", "2b", 0, 0, 0.5], ["Au", "2d", 0, 0.5, 0.75]], "relaxed_in": "r²SCAN", "starting_structure": "a calculated one from the Alexandria database"}, "ground_state": {"method": "r²SCAN", "program": "dft", "energy_above_hull_meV_per_atom": 55, "magnetic_order": "none"}, "notes_on_the_results": {"notes": ["The parameters are for atoms at rest. Velocities are for the γ ray of 77.3 keV. The splitting has the sign of eQVzz, for the ground level's tabulated quadrupole moment Q of +547 mb (Stone, IAEA, INDC(NDS)-0833, 2021). A site's number counts its element's sites in the structure's order.", "At Au1 the isomer shift comes out as +3.23 mm/s.", "At Au2 the isomer shift comes out as +3.08 mm/s.", "By Löwdin's projections in the DFT code, Au1's d orbitals hold 9.66 electrons, and dxy + dx²−y² − (dxz + dyz)/2 − dz² is −0.03, with z along the axis of Vzz; Au2's d orbitals hold 9.62 electrons, and dxy + dx²−y² − (dxz + dyz)/2 − dz² is 0.00, with z along the axis of Vzz. These counts move charge from anions to cations, so they compare only between sites with like neighbours, and to about 0.03 electron. A positive imbalance makes Vzz more positive, but uneven p orbitals, which aren't counted, often outweigh it.", "The isomer shift is against a source in Pt, from the density at the nucleus by a straight line that is fitted to the measured shifts of 12 sites. It misses those by nearly a fifth of their range, so the shift isn't given as a value.", "The remaining notes are on the crystal's structure and ground state.", "The crystal lies 55 meV per atom above another structure of this formula, one from OQMD in space group P4/mmm."]}, "run_times": {"this_property": ["r²SCAN single point with electric field gradients (4 atoms, 16,000 k-points): 2.5 min on 4 vCPUs (Intel Xeon).", "r²SCAN single point with electric field gradients on a coarser k-mesh as a check (4 atoms, 5,488 k-points): 26 s on 4 vCPUs (Intel Xeon).", "r²SCAN single point (4 atoms, 3,456 k-points): 35 s on 4 vCPUs (Intel Xeon).", "Together these used 14 vCPU-minutes."]}}